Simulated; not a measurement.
{"formula": "Ag3Sn2Ge3P6", "space_group": "I-43m", "property": "point defect", "of": {"defect": "Sn vacancy"}, "method": {"name": "HSE06 supercell at one k-point, with the atoms held where r²SCAN left them after a search in PBEsol, and corrected for its size", "program": "VASP 6.6.1, with our DFT code for the band gap and the permittivities, and pydefect 0.10.1 for the correction", "known_error": "This sort of defect wasn't checked systematically, but donors' levels deeper than 0.1 eV were 0.3 eV from measured ones on average, and anion vacancies' 0.5 eV."}, "notes": ["A shallow level's depth isn't the hybrid's own, since the model takes its mass and permittivity from the study in r²SCAN."], "caution": "Some of these results are doubtful; see the notes after them.", "structure": {"cell": {"a": 10.541}, "sites": [["Ag", "12e", 0.1941, 0, 0], ["Sn", "8c", 0.2064, 0.2064, 0.2064], ["Ge", "12d", 0.25, 0.5, 0], ["P", "24g", 0.1253, 0.1253, 0.6341]], "relaxed_in": "r²SCAN", "starting_structure": "a measured one from the Crystallography Open Database"}, "values": {"host_band_gap_eV": 0.5, "stable_charges": [0, -1, -2], "further_charges_may_be_stable": true, "transition_levels": [{"charges": "0/-1", "above_valence_band_eV": 0.02, "below_conduction_band_eV": 0.48, "kind": "shallow acceptor"}, {"charges": "-1/-2", "above_valence_band_eV": 0.09, "below_conduction_band_eV": 0.41, "kind": "shallow acceptor"}]}, "ground_state": {"method": "r²SCAN", "program": "our DFT code", "energy_above_hull_meV_per_atom": 0, "magnetic_order": "none"}, "notes_on_the_results": {"notes": ["Charges from +2 to −2 were calculated, in a supercell of 56 atoms whose images lie 10.5 Å apart. There, at one mean-value k-point, away from Γ, VASP relaxed nine defect structures with PBEsol, and then, with r²SCAN, the best at each charge that the defect held. A relaxation stops, often at its first step in the second functional, once it is predicted to gain under 4 meV more in the first or 8 meV in the second, and that gain is counted. One that runs out of steps may have up to 50 meV left. The size correction (after Kumagai and Oba) uses a static permittivity of 19.5, from our DFT code's perturbation theory with r²SCAN. That functional gives this crystal a direct gap of only 0.35 eV, so the permittivity is a rough one, from a coarse k-mesh that avoids the points of high symmetry.", "VASP then ran HSE06 on two of the defect's structures and on the perfect cell, with the atoms held. Those are the states that were stable in r²SCAN or might become so, and the hybrid hasn't tested any other charge. The valence-band top is the perfect cell's highest level, moved by r²SCAN's step from its k-point to the true top, and the gap of 0.5 eV is HSE06's by our DFT code. These values leave out spin–orbit coupling, which hardly changes the ground state's gap.", "As the Fermi level rises through the gap, the defect's charge goes from 0 to −1, then −2. (0/−1) is shallow: no deeper state of its hole was found, and a hydrogen-like model with a calculated band mass of 0.64 free-electron masses binds it by roughly 0.023 eV. (−1/−2) is shallow: no deeper state of its hole was found, and a hydrogen-like model with a calculated band mass of 0.64 free-electron masses binds it by roughly 0.092 eV. No positive state was found to be stable in the gap.", "Counting from the valence-band top, the study from r²SCAN's energies, in the same gap, has (0/−1) shallow, about 0.023 eV from the valence-band top by a hydrogen-like model; (−1/−2) shallow, about 0.092 eV from the valence-band top by a hydrogen-like model.", "At a charge of −2, its 3 nearest P (at first 2.62 Å away) move about 0.15 Å inwards, and its 3 nearest Ag (at first 3.08 Å away) move about 0.05 Å outwards.", "In HSE06 some of the charge is in a band at a charge of −1, so that state is left out.", "These further numbers aren't settled. A state at a charge of −1 isn't counted, since some of the charge is in a band. If it is counted, then by HSE06's own states, at −1 and −2, (−1/−2) lies 0.03 eV inside the valence band. The energy of so spread a hole depends on the cell. At its one k-point, the perfect crystal's highest filled level lies 0.02 eV below the valence-band top, and the hole gains up to 0.11 eV by exchange with itself.", "The study in r²SCAN has these doubts, which the hybrid hasn't tested. Two or more of the vacancy's holes can bond the anions around it in many ways, and the search began from few of those. In our tests on cations' vacancies a wider one lowered some states by over 1 eV, and changed the stable charges of 25 of 38, mostly by adding a positive one low in the gap. So at the charges that hold that many holes the energy may be too high, and a stable charge or a level may be missing or wrong.", "The remaining notes are on the crystal's structure and ground state.", "The ground state's band edges weren't searched for again with spin–orbit coupling, so its gap with that may be too wide.", "In r²SCAN, a gap as narrow as this crystal's is often half the real one, or less."]}, "run_times": {"this_property": ["Our DFT code, r²SCAN single point (28 atoms, 3×3×3 k-mesh): 25 s on 4 vCPUs (AMD EPYC).", "Our DFT code, HSE06 single point with band energies (28 atoms, 3×3×3 k-mesh, bands at 4 k-points): 2.5 min on 32 vCPUs (AMD EPYC).", "Our DFT code, r²SCAN single point with band energies (28 atoms, 32 k-points, bands at 4 k-points): 43 s on 4 vCPUs (AMD EPYC).", "Our DFT code, r²SCAN DFPT permittivity and Born charges with their ground state (28 atoms, 3×3×3 k-mesh): 13 min on 16 vCPUs (AMD EPYC).", "Our DFT code, r²SCAN DFPT Γ-point phonons with their ground state (28 atoms, 3×3×3 k-mesh): 43 min on 16 vCPUs (AMD EPYC).", "pydefect, finite-size charge corrections, 10 runs: 2 s each on 4 vCPUs, summing to 20 s.", "Its runs, timed or not, include those on the perfect crystal, and the semilocal search for the defect's structures."]}}